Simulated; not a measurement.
{"property": "XPS core-level shifts at a defect", "host": "rhombohedral LaAlO₃", "formula": "LaAlO3", "space_group": "R-3c", "defect": "N on a site of O next to Si on a site of Al", "symbol": "N_O–Si_Al(0)", "charge": 0, "series": ["Core-level shifts of N in rhombohedral LaAlO₃", "Core-level shifts of Si in rhombohedral LaAlO₃", "Core-level shifts of the host's atoms around a guest on a site of O next to Si on a site of Al in rhombohedral LaAlO₃"], "method": "Every value is calculated by DFT, and not measured, in the plane-wave PAW program VASP 6.6.1. The cell has 160 sites, on a lattice from r²SCAN in our DFT code, with one mean-value k-point, a cutoff of 410 eV and the PAW files Al_GW, La, N, O and Si_GW. The start is the lowest state of this charge in an earlier search of many sites, shapes and spins, in r²SCAN and HSE06. Its relaxation is in the meta-GGA r²SCAN, as a closed shell. That state's bonds, charges and core levels are used to choose at most three atoms, within 5.5 Å of the defect. On that structure, r²SCAN, the screened hybrid HSE06 and the GGA PBEsol give each one's binding energy as the difference of two total energies (ΔSCF), without and with a whole core hole. Its electron leaves the cell, the valence electrons relax, and the atoms and the other core electrons are held. The hole has no spin, and there is no spin–orbit coupling. Such an energy holds a constant of the PAW file, so only its shift is given, from a reference in the same supercell. Our own code aligns each cell with the perfect one by its far atoms' core levels, and takes out the potential of a charged defect's images, as Kumagai and Oba's point charges (Phys. Rev. B 89, 195205) in the crystal's calculated static permittivity. Bader charges are from critic2, with the smooth valence density summed in the whole density's basins, so they can differ from all-electron ones. The warm-ups start from neutral atoms' density, which in a charged cell draws a harmless warning from VASP's mixer (BRMIX).", "definitions": "A positive shift is to a higher binding energy. It's that between two peaks of one sample, with one Fermi level, in the limit of few defects. A defect that moves the Fermi level also moves all the peaks together, which isn't counted. A charged defect's own potential is counted, with no screening by free carriers or by a nearby defect of the other sign. The initial-state part is from the Kohn–Sham core level in the ground state, and the screening part is the rest, which is negative where the electrons screen the hole better than at the reference. The final state is the one that an SCF with a closed shell reached, and there are no satellites, widths or intensities. Few atoms lie beside a dilute defect, so a shift doesn't show that its peak could be seen. A small v is a vacancy.", "lab_check": "This method missed its lab check, whose mark was a mean miss of 25%. On 36 shifts of a host's atom with one or two known bonds changed, r²SCAN's mean miss was 0.63 eV, or 56% of the measured shifts' mean size (59% in HSE06 and 52% in PBEsol). Of the 34 that were measured at 0.3 eV or more, it gave 33 the right sign and 1 almost no shift, but it gave the smaller shift of Si–H in silicon the wrong sign. All are lines of O, C, Si, Ge or As, so no metal's line was checked, and none was measured at a lone defect in a bulk crystal. They are of the same bond at a surface, at an interface or in a film, where its strain, screening and charge differ. Our shift was too large in 13 of the 14 where our defect was charged (mostly O–H), and too small in 15 of the 22 where it was neutral. On 6 shifts between two forms of a guest, mostly in heavily doped or implanted samples, r²SCAN's mean miss was 2.55 eV (89%), with every sign right. Most of that miss is from two shifts in SiO₂ between forms of opposite charge, which it made about 2.5 times too large.", "known_error": "In our tests in r²SCAN, a cell about twice as large moved 35 shifts at 16 charged defects by a mean 0.02 eV (1.5% of their mean size) and at most 0.08, and 12 shifts at 6 neutral ones by a mean 0.04 eV (6%) and at most 0.15, at a deep defect in silicon. A cutoff of 600 eV with harder PAW files for the light elements moved 20 shifts by a mean 0.01 eV (0.7%). Like atoms' core levels in the perfect cells differ by up to 0.04 eV, and mostly by under 0.01, so a shift of under 0.1 eV means little. Searching 61 defects again, with three times the random moves, found a lower state at 7 of their 183 stable charges (4%).", "notes": ["In our tests on a few gas molecules, the frozen core of this PAW file for Si made Si 2p shifts about 10% larger than all-electron ΔSCF's in PySCF with bonds to F or Cl, and about 20% with bonds to O.", "In our tests on a few gas molecules, the frozen core of this PAW file for Al put two Al 2p shifts a mean 0.15 eV (12%) off all-electron ΔSCF's in PySCF."], "lines": [{"line": "N 1s", "atom": "N1", "which": "the defect's own N", "neighbours_in_r²SCAN": "1 Si at 1.79 Å, 1 Al at 1.95 Å and 4 La at 2.52 to 2.77 Å", "Bader_charge_in_r²SCAN_e": -2.05, "against": "the line of N_O(-1) in the same crystal", "shift_eV": {"r²SCAN": 0.55, "HSE06": 0.55, "PBEsol": 0.52}, "agreement_between_methods": "The three methods agree on the sign. They span 0.03 eV, or 6% of their mean size.", "parts_in_r²SCAN_eV": {"initial_state": 0.49, "screening": 0.06}, "alignment_and_images_included_in_r²SCAN_eV": 0.13, "reference_sites_in_r²SCAN": [{"neighbours": "2 Al at 1.90 Å and 4 La at 2.46 to 2.76 Å", "Bader_charge_e": -2.02}]}, {"line": "Si 2p", "atom": "Si2", "which": "the defect's own Si", "neighbours_in_r²SCAN": "1 N at 1.79 Å and 5 O at 1.84 to 1.86 Å", "Bader_charge_in_r²SCAN_e": 3.19, "against": "the line of Si_Al(+1) in the same crystal", "shift_eV": {"r²SCAN": -0.6, "HSE06": -0.59, "PBEsol": -0.55}, "agreement_between_methods": "The three methods agree on the sign. They span 0.05 eV, or 9% of their mean size.", "parts_in_r²SCAN_eV": {"initial_state": -0.49, "screening": -0.11}, "alignment_and_images_included_in_r²SCAN_eV": -0.11, "reference_sites_in_r²SCAN": [{"neighbours": "6 O at 1.81 Å", "Bader_charge_e": 3.22}]}, {"line": "Al 2p", "atom": "Al8", "which": "the Al whose bonds the defect changes most, or one of several such, which is on or near a site of its own, 2.0 Å from the nearest part of the defect", "neighbours_in_r²SCAN": "5 O at 1.91 to 1.94 Å and 1 N at 1.95 Å", "Bader_charge_in_r²SCAN_e": 2.51, "against": "the line of Al in the perfect crystal", "shift_eV": {"r²SCAN": -0.23, "HSE06": -0.24, "PBEsol": -0.22}, "agreement_between_methods": "The three methods agree on the sign. They span 0.02 eV, or 9% of their mean size.", "parts_in_r²SCAN_eV": {"initial_state": -0.15, "screening": -0.08}, "alignment_and_images_included_in_r²SCAN_eV": 0.01, "reference_sites_in_r²SCAN": [{"neighbours": "6 O at 1.90 Å", "Bader_charge_e": 2.52}]}], "structure_in_r²SCAN": {"shape": "One N lies on a 6-fold site of O, with 1 Si at 1.79 Å, 1 Al at 1.95 Å and 4 La at 2.52 to 2.77 Å. One Si lies on a 6-fold site of Al, with 1 N at 1.79 Å and 5 O at 1.84 to 1.86 Å. Those two atoms are 1.79 Å apart.", "largest_force_eV_per_Å": 0.02, "triplet_above_the_closed_shell_at_this_structure_and_k_point_eV": 3.99, "nearest_and_most_shifted_atoms": {"columns": "atom, x, y and z (Å from the defect's middle), Bader charge (e), and initial-state shift (eV; Al 2p, La 3d, N 1s, O 1s and Si 2p) from its own site in the perfect crystal, or for one of the defect's own atoms from its reference", "rows": ["N1 0.600 -0.418 0.515 -2.05 +0.49", "Si2 -0.600 0.418 -0.514 +3.19 -0.49", "O3 -0.809 -1.037 -1.624 -1.56 +0.29", "O4 0.701 1.086 -1.636 -1.56 +0.28", "O5 -2.030 -0.161 0.495 -1.56 +0.29", "O6 -0.517 1.969 0.483 -1.56 +0.28", "O7 -1.841 1.299 -1.580 -1.55 +0.25", "Al8 2.042 -1.101 1.638 +2.51 -0.15", "La9 -0.596 -2.634 0.568 +2.11 -0.29", "La10 2.052 -1.102 -1.587 +2.12 -0.18", "La11 -0.590 0.424 2.724 +2.12 -0.19", "O12 1.938 0.422 2.787 -1.56 -0.06", "La13 2.051 1.945 0.570 +2.13 -0.10", "O14 0.811 -2.040 2.762 -1.55 -0.05", "O15 3.373 -0.209 0.592 -1.55 -0.06", "O16 2.241 -2.676 0.567 -1.55 -0.04"]}, "references": {"N_O(-1)": "One N lies on a 6-fold site of O, with 2 Al at 1.90 Å and 4 La at 2.46 to 2.76 Å.", "Si_Al(+1)": "One Si lies on a 6-fold site of Al, with 6 O at 1.81 Å."}, "primitive_cell_Å": ["-2.6844 1.5498 4.3704", "-2.6844 -1.5498 -4.3704", "0.0000 -3.0997 4.3704"], "supercell_matrix": [[-1, 1, -1], [-1, 1, 3], [3, 1, -1]], "nearest_image_Å": 13.1}, "run_times": ["r²SCAN relaxation in VASP, with core levels and a triplet's single point, 3 runs (160 atoms): 1,467 to 1,784 s each on 16 vCPUs (AMD EPYC).", "r²SCAN relaxation of the perfect cell in VASP, with core levels (160 atoms): 335 s on 16 vCPUs (Intel Xeon).", "r²SCAN single point in VASP, and its Bader charges in critic2, 4 runs (160 atoms): 338 to 606 s each on 16 vCPUs (AMD EPYC, Intel Xeon).", "r²SCAN single points without a core hole and with each, in VASP, from a semilocal warm-up, 5 runs (160 atoms): 584 to 1,297 s each on 16 vCPUs (AMD EPYC, Intel Xeon).", "HSE06 single point without a core hole, in VASP, from a semilocal warm-up, 4 runs (160 atoms): 1,939 to 2,724 s each on 16 vCPUs (AMD EPYC).", "HSE06 single point with a core hole, in VASP, from a semilocal warm-up, 7 runs (160 atoms): 1,308 to 2,663 s each on 16 vCPUs (AMD EPYC, Intel Xeon).", "PBEsol single points without a core hole and with each, in VASP, from a semilocal warm-up, 5 runs (160 atoms): 331 to 754 s each on 16 vCPUs (AMD EPYC, Intel Xeon).", "PBEsol single point without a core hole, in VASP, from a semilocal warm-up (160 atoms): 353 s on 16 vCPUs (AMD EPYC)."]}